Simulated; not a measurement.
{"formula": "C16H12N2S3", "space_group": "P-1", "property": "spin–orbit splittings at the band edges", "method": {"name": "r²SCAN with spin–orbit coupling", "program": "dft", "known_error": "In our tests on 11 semiconductors with no atom heavier than tellurium, r²SCAN's split-off energies were typically 5% under the measured ones (in Carrier and Wei, arXiv:cond-mat/0403409), while its gaps are usually too narrow, and its spin splittings have had only one test against measurement (Sakano et al., arXiv:1205.3005)."}, "notes": ["The bands, and so the gap, were made self-consistent with spin–orbit coupling, with no atom moved.", "The crystal has an inversion, which with time reversal keeps every level twofold, so no band's spins are split.", "Coordinates of k are in the reciprocal axes of the conventional cell.", "The remaining notes are on the crystal's structure and ground state.", "In a crystal of molecules, the gap in r²SCAN+rVV10 was typically 35 to 45% narrower than by G₀W₀ in our tests."], "values": {"r²SCAN_gap_without_the_coupling_eV": 3.39, "r²SCAN_gap_with_the_coupling_eV": 3.39, "valence_top_at": "zone-boundary point k = (0, 0.5, 0)", "conduction_bottom_at": "near k = (−0.33, 0.33, 0.42)", "valence_spin_splitting_meV": 0, "valence_spin_splitting_coefficient_α_eV_Å": 0, "conduction_spin_splitting_meV": 0, "conduction_spin_splitting_coefficient_α_eV_Å": 0}, "structure": {"cell": {"a": 6.327, "b": 7.81, "c": 15.27, "alpha": 77.96, "beta": 88.98, "gamma": 74.43}, "sites": [["C", "2i", 0.0216, 0.2097, 0.0171], ["C", "2i", 0.0281, 0.2871, 0.0912], ["C", "2i", 0.0768, 0.6179, 0.7849], ["C", "2i", 0.0958, 0.2019, 0.4181], ["C", "2i", 0.1953, 0.1973, 0.96], ["C", "2i", 0.2097, 0.3516, 0.1062], ["C", "2i", 0.2199, 0.5742, 0.7095], ["C", "2i", 0.2438, 0.1865, 0.4953], ["C", "2i", 0.282, 0.8431, 0.2658], ["C", "2i", 0.2997, 0.7685, 0.3571], ["C", "2i", 0.3758, 0.2595, 0.9764], ["C", "2i", 0.3768, 0.1183, 0.6343], ["C", "2i", 0.386, 0.3359, 0.05], ["C", "2i", 0.397, 0.0452, 0.7265], ["C", "2i", 0.4325, 0.9341, 0.2244], ["C", "2i", 0.4708, 0.7887, 0.4065], ["H", "2i", 0.0098, 0.889, 0.5642], ["H", "2i", 0.1182, 0.8392, 0.9946], ["H", "2i", 0.1491, 0.8303, 0.226], ["H", "2i", 0.1896, 0.169, 0.3601], ["H", "2i", 0.1923, 0.1381, 0.9019], ["H", "2i", 0.1826, 0.6988, 0.3885], ["H", "2i", 0.2828, 0.9717, 0.758], ["H", "2i", 0.3165, 0.6727, 0.6927], ["H", "2i", 0.3352, 0.4389, 0.7297], ["H", "2i", 0.4139, 0.9912, 0.1531], ["H", "2i", 0.51, 0.2476, 0.9309], ["H", "2i", 0.4715, 0.6215, 0.9354], ["N", "2i", 0.1291, 0.6953, 0.8452], ["N", "2i", 0.218, 0.1077, 0.5768], ["S", "2i", 0.0724, 0.5626, 0.6119], ["S", "2i", 0.1744, 0.438, 0.2025], ["S", "2i", 0.4636, 0.2849, 0.48]], "relaxed_in": "r²SCAN+rVV10", "starting_structure": "a measured one from the Crystallography Open Database"}, "ground_state": {"method": "r²SCAN+rVV10", "program": "dft", "energy_above_hull_meV_per_atom": 194, "magnetic_order": "none"}, "notes_on_the_results": {"notes": ["Without the coupling, neither edge is a threefold level that lies clear of the other bands, so no split-off energy is given."]}, "run_times": {"this_property": ["r²SCAN single point, 2 runs (66 atoms): 10 s (18 k-points) and 28 s (72 k-points) on 16 vCPUs (AMD EPYC).", "r²SCAN single point with band energies, 2 runs (66 atoms, 18 k-points): 28 s (bands at 45 k-points) and 35 s (bands at 71 k-points) on 16 vCPUs.", "r²SCAN+SOC single point with band energies (66 atoms, 18 k-points, with a search for the band edges over many further k-points): 34 s on 16 vCPUs (AMD EPYC).", "Together these used 36 vCPU-minutes."]}}